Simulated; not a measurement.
{"property": "capture of carriers at a defect's level", "host": "zinc-blende AlAs", "formula": "AlAs", "space_group": "F-43m", "defect": "Cu on a site of Al", "symbol": "Cu_Al", "level": "(+1/0)", "series": ["Capture at the levels of Cu_Al in zinc-blende AlAs", "Capture at the (+1/0) level of Cu_Al in zinc-blende AlAs, alone and with a neighbouring defect", "Capture at the (+1/0) level of defects on a site of Al in zinc-blende AlAs", "Capture at the (+1/0) level of Cu on a cation's site, in several hosts"], "method": "Every value is calculated by DFT, and not measured, in our plane-wave PAW DFT code. Each is under its method's name: the screened hybrid HSE06; DD-r²SCAN, which is r²SCAN with a share of 1/ε∞ = 0.121 of unscreened exact exchange; the middle-range hybrid HISS; or plain r²SCAN, whose gap is too narrow. The cell has 216 sites, on r²SCAN's lattice, with a shifted 2×2×2 k-mesh and smooth cutoffs centred on 360 eV (HSE06 and HISS) and 450 eV (DD-r²SCAN and r²SCAN). The defect's runs and the band edges take large frozen cores for As. Each charge's start came from a search of many sites, shapes and spins in r²SCAN and HSE06. HSE06 relaxed those starts. To find two states that a downhill path joins, one charge's structure is then given the other charge and relaxed. Each method relaxed both states at those spins, and followed each along the line through the minima, with closed shells kept unpolarised. Lower electronic states were searched for at both minima's structures, and not at the other points. The points take a looser SCF tolerance than the default, which moved a test's energy by under 0.2 meV. Where the carrier leaves its orbital on the defect, the difference of the two curves is extended as a straight line. Levels have Kumagai and Oba's correction (Phys. Rev. B 89, 195205), and count from that method's own band edges. The ions beyond the cell are added, as a second vibration that a point charge displaces, to the relaxation energies, Huang–Rhys factors, light, barriers and cross-sections. Cross-sections follow Alkauskas, Yan and Van de Walle (Phys. Rev. B 90, 075202), on each method's anharmonic curves. All take HSE06's electron–phonon coupling with the bands within 26 meV of the edge, uncorrected for the cell's charge, and a point charge's Sommerfeld factor at HSE06's harmonic mean mass. That analysis is by our own code. There is no spin–orbit coupling, dispersion term, vibrational entropy or narrowing of the gap by vibrations.", "lab_check": {"result": "This kind missed most of the marks that were set before it was compared with measurements. Only its levels passed. The figures are HSE06's, mostly for Si, Ge and GaN, and no gate oxide or silicon nitride was checked.", "levels": "Passed in HSE06 and DD-r²SCAN, and missed in the other two. 55 of 57 were found, and missed by 0.13 eV on average (10% of the gap), and by up to 0.67. DD-r²SCAN's missed by 0.13, HISS's by 0.18 and r²SCAN's by 0.28. Differences within a host missed by 0.14 eV, which is 90% of their mean size, though those over 0.2 eV had the right sign in 93% of pairs. The only three in oxides (Ga₂O₃ and ZnO) were all about 0.4 eV too shallow (34 to 71% of their depth). HSE06's gaps of GaN and AlN are 8% too narrow, and the other hybrids' 5 to 16% too wide. Oxides' gaps may be further off.", "relaxation_energies": "Missed. 20 were too large by 0.17 eV on average (53% of the measured mean), as an offset and not a factor, and the other hybrids' were larger still. In GaN about 0.07 eV of that comes from how the measured ones are defined. Changes within a host were good to 28%, and those over 0.1 eV had the right sign in 96% of pairs. Ten phonon energies were 37% too low, largely as they leave out the ions beyond the cell.", "light": "Missed. All 16 energies were too low, by 0.45 eV on average (17%; DD-r²SCAN's missed by 12% and HISS's by 11%) and by up to 1.3 in ZnO, though changes over 0.2 eV within a host all had the right sign. Ten widths in GaN were within 11% on average, but their order was unreliable.", "cross_sections": "Missed badly. 30 of 44 got a value. The 16 that release under three times their relaxation energy were off by a median factor of 10, and by up to 10⁵. The other 14 were off by a median factor of about 6,000, and by up to 10¹⁰ or more, nearly all too low, as were all 7 at attractive centres.", "barriers": "Missed. The cross-sections' own had a value for only 11, which missed by 0.02 eV on average, or as much as their size. Of the 16 classical barriers on the curves, 8 were under 0.1 eV, and the rest were 0.12 to 2.3 eV. So a high barrier or a small cross-section here doesn't show that the real capture is slow."}, "known_error": "A random sample, of 69 levels of 25 defects, was repeated in HSE06 in a cell about twice as large, at one k-point. In gaps over 2 eV the levels moved by 0.3% of the gap on average, the relaxation energies by 1.5% of their mean and the barriers by 5% of theirs. In narrower gaps those were 1.3%, 7% and 27%, the last mostly in a few cases. Cross-sections typically moved under twofold, but at worst by over 10⁵ (in Ge). By the later, fuller set of those repeats, about one in nine distances between the minima, and one in seven Huang–Rhys factors, moved by 10% or more. Searching 26 crossings in all coordinates changed their barriers by about 20% of their mean, and lowered 5 by over 0.1 eV. In a small cell, VASP's HSE06 repeated 172 sums of the two relaxation energies to 0.3% of their mean in the wider gaps, and to 0.5% in the narrower. In one more it ended in another electronic state, and was 55% higher. A barrier that rests on an extended curve is rough. Searching 47 defects again, with three times the random moves, found a state that was over 0.1 eV lower at 5 of their 154 stable charges (3%), all in oxides.", "definitions": "Q is the mass-weighted distance along the straight line from the higher charge's minimum (x = 0) to the lower's (x = 1). A charge's relaxation energy is its energy at the other's structure above its own minimum. Its phonon energy is from the cell's curvature along Q about that minimum, and its Huang–Rhys factor counts the phonons in its relaxation. A barrier on the curves is the least classical energy at which the two states meet, with the carrier at its band's edge. Tunnelling or a crossing off the line can make a real activation energy far lower, and a repulsive centre's field adds to it. Marcus's is (released − λ)²/4λ, for the mean relaxation energy λ, where the two are within twofold. A capture is inverted if it releases more than the final charge's relaxation energy. Light's energies are vertical ones, between the level and that band's edge. They're given where they lie in the gap and both charges keep the carrier on the defect, and don't show that it glows. A width is at half height, for a Gaussian. It takes one vibration along the line for all those in the cell, and so is narrower than they would give wherever soft and stiff ones both take part. A cross-section is for direct capture by many phonons alone, into one final structure, and is the coefficient over √(3kT/m), with the density-of-states mass. It leaves out capture through excited or hydrogen-like states, other vibrations, Auger capture and light, so a real one can be far larger. The carrier is taken to be in its band, though many oxides trap holes by themselves. A host's atom between the sites, with an empty site beside it, has sometimes just swung aside by about 1 Å, with its bonds whole. A small v is a vacancy.", "notes_with_values_in_HSE06_unless_they_name_another_method": ["Some of these results are doubtful; see the notes after them."], "band_gap_eV": {"HSE06": 2.08, "DD-r²SCAN": 2.35, "HISS": 2.38, "r²SCAN": 1.81}, "level_above_valence_band_eV": {"HSE06": 0.08, "DD-r²SCAN": 0.17, "HISS": 0.16, "r²SCAN": 0.03}, "distance_between_the_minima_u½Å": {"HSE06": 2.07, "DD-r²SCAN": 1.96, "HISS": 2.15, "r²SCAN": 1.69}, "longest_move_of_an_atom_Å": {"HSE06": 0.11, "DD-r²SCAN": 0.11, "HISS": 0.13, "r²SCAN": 0.09}, "part_of_each_relaxation_energy_from_ions_beyond_the_cell_eV": 0.03, "states": [{"charge": 1, "net_spin_μB": 3, "structure_in_HSE06": "One Cu lies on a 4-fold site of Al, with 4 As at 2.43 to 2.44 Å.", "relaxation_is_a_rough_one_from_an_extended_curve_in": "HSE06 and r²SCAN", "relaxation_energy_eV": {"HSE06": 0.14, "DD-r²SCAN": 0.13, "HISS": 0.19, "r²SCAN": 0.06}, "phonon_energy_meV": {"HSE06": 15, "DD-r²SCAN": 16, "HISS": 17, "r²SCAN": 14}, "Huang_Rhys_factor": {"HSE06": 7.9, "DD-r²SCAN": 7.4, "HISS": 9.8, "r²SCAN": 2.7}}, {"charge": 0, "net_spin_μB": 2, "structure_in_HSE06": "One Cu lies on a 4-fold site of Al, with 4 As at 2.38 to 2.47 Å.", "relaxation_energy_eV": {"HSE06": 0.15, "DD-r²SCAN": 0.15, "HISS": 0.2, "r²SCAN": 0.08}, "phonon_energy_meV": {"HSE06": 16, "DD-r²SCAN": 16, "HISS": 18, "r²SCAN": 15}, "Huang_Rhys_factor": {"HSE06": 8.6, "DD-r²SCAN": 8.0, "HISS": 10.0, "r²SCAN": 3.9}}], "electron_capture": {"reaction": "Cu_Al(+1) + e⁻ → Cu_Al(0)", "centre": "attractive", "energy_released_eV": {"HSE06": 2.01, "DD-r²SCAN": 2.18, "HISS": 2.22, "r²SCAN": 1.78}, "barrier_rests_on_an_extended_curve_in": "HSE06, DD-r²SCAN and HISS", "barrier_on_the_curves_eV": {"HSE06": "over 2.5", "DD-r²SCAN": "over 2.5", "HISS": "over 2.5", "r²SCAN": "not found, as the level stops moving"}, "Marcus's_barrier_eV": {"HSE06": "over 2.5", "DD-r²SCAN": "over 2.5", "HISS": "over 2.5", "r²SCAN": "over 2.5"}, "emitted_light_eV": {"HSE06": 1.85, "DD-r²SCAN": 2.03, "HISS": 2.01, "r²SCAN": 1.7}, "its_width_at_0_K_eV": {"HSE06": 0.14, "DD-r²SCAN": 0.14, "HISS": 0.16, "r²SCAN": 0.09}, "absorbed_light_that_frees_the_carrier_eV": {"DD-r²SCAN": 2.32}, "doubts_on_the_cross_section": "In HSE06 the capture releases over three times its relaxation energy, where one vibration gives far too little, and other routes usually take over. The coupling is that of one of several orbitals of nearly the same energy, so the carrier's own may differ. An attractive centre often captures much faster through its hydrogen-like states.", "direct_multiphonon_cross_section_at_300_K_cm²": {"HSE06": "under 1e-24", "DD-r²SCAN": "under 1e-24", "HISS": "under 1e-24"}, "in_HSE06": {"coupling_eV_per_u½Å": 0.0024, "coupling_taken_at": "Cu_Al(+1)", "Sommerfeld_factor_at_300_K": 8.8}}, "hole_capture": {"reaction": "Cu_Al(0) + h⁺ → Cu_Al(+1)", "centre": "neutral", "energy_released_eV": {"HSE06": 0.08, "DD-r²SCAN": 0.17, "HISS": 0.16, "r²SCAN": 0.03}, "barrier_rests_on_an_extended_curve_in": "HSE06, DD-r²SCAN and r²SCAN", "barrier_on_the_curves_eV": {"HSE06": 0.01, "DD-r²SCAN": 0.0, "HISS": 0.0, "r²SCAN": 0.0}, "Marcus's_barrier_eV": {"HSE06": 0.01, "DD-r²SCAN": 0.0, "HISS": 0.0, "r²SCAN": 0.01}, "absorbed_light_that_frees_the_carrier_eV": {"HSE06": 0.23, "DD-r²SCAN": 0.32, "HISS": 0.36, "r²SCAN": 0.11}, "doubts_on_the_cross_section": "The coupling is that of one of several orbitals of nearly the same energy, so the carrier's own may differ.", "direct_multiphonon_cross_section_at_300_K_cm²": {"HSE06": 1e-14, "DD-r²SCAN": 2.2e-14, "HISS": 1.7e-14, "r²SCAN": 1.6e-14}, "its_range_among_the_hybrids_in_decades": 0.3, "in_HSE06": {"coupling_eV_per_u½Å": 0.016, "coupling_taken_at": "Cu_Al(+1)", "Sommerfeld_factor_at_300_K": 1.0, "coefficient_at_300_K_cm³_per_s": 1.2e-07, "cross_section_cm²": {"150 K": 1.7e-14, "450 K": 7.4e-15}, "its_activation_energy_near_300_K_eV": -0.02}}, "agreement_between_methods": {"the_level_lies": {"in the gap's lower half": "HSE06, DD-r²SCAN, HISS and r²SCAN"}, "the_lower_barrier_on_the_curves_is": {"the hole's": "HSE06, DD-r²SCAN and HISS"}, "the_electron's_capture_is": {"inverted": "HSE06, DD-r²SCAN, HISS and r²SCAN"}, "the_hole's_capture_is": {"not inverted": "HSE06, HISS and r²SCAN", "inverted": "DD-r²SCAN"}, "range_of_λ_among_the_hybrids_as_percent_of_its_mean": 32}, "atoms_in_HSE06": {"orbital_that_takes_the_carrier": "By Löwdin's projections at x = 0.5 and one k-point, which can make like atoms differ, it has 21% on As4 (mostly p), 20% on As1 (mostly p) and 10% on Cu1 (mostly d), and 15% on the half of the atoms that is furthest from the defect.", "bonds_and_near_distances_that_change_most_Å_from_+1_to_0": ["As4–Cu1 2.436 → 2.376", "As1–Cu1 2.434 → 2.375", "Al1–As1 2.478 → 2.424", "Al2–As4 2.477 → 2.424", "As2–Cu1 2.435 → 2.473", "As3–Cu1 2.435 → 2.473"], "columns": "atom | place at x = 0, in Å from the defect's middle | move to x = 1, in Å | moments at x = 0 and 1, in μB | Bader charges likewise", "nearest_atoms": ["Cu1 | 0.00 0.00 0.00 | 0.00 0.00 0.11 | 0.47 0.40 | 0.25 0.27", "As1 | -1.41 -1.40 1.41 | -0.03 -0.04 -0.07 | 0.33 0.13 | -1.55 -1.72", "As2 | 1.41 -1.41 -1.41 | -0.02 0.02 0.01 | 0.33 0.31 | -1.55 -1.57", "As3 | -1.41 1.41 -1.41 | 0.02 -0.02 0.01 | 0.33 0.31 | -1.55 -1.57", "As4 | 1.41 1.41 1.41 | 0.03 0.03 -0.07 | 0.33 0.13 | -1.55 -1.72", "Al1 | -2.84 -2.84 -0.02 | -0.04 -0.04 0.03 | 0.03 0.00 | 2.06 2.08", "Al2 | 2.84 2.84 -0.02 | 0.04 0.04 0.04 | 0.03 0.00 | 2.06 2.08"]}, "curves_in_HSE06": {"columns": "x | Q in u½Å | the cell's energy in eV above its own minimum, of Cu_Al(+1) | of Cu_Al(0). Brackets mark a point that the curve leaves out, as one charge's electrons are changing their state there or before it, and a dash one that wasn't obtained.", "points": ["-4.91 | -10.15 | 2.578 | –", "-3.53 | -7.28 | 1.382 | –", "-2.27 | -4.69 | 0.591 | –", "-1.11 | -2.29 | 0.143 | (0.269)", "0.00 | 0.00 | 0.000 | 0.126", "0.25 | 0.52 | 0.007 | 0.071", "0.50 | 1.03 | 0.028 | 0.032", "0.75 | 1.55 | 0.063 | 0.008", "1.00 | 2.07 | (0.108) | 0.000", "2.04 | 4.22 | (0.357) | 0.140", "3.17 | 6.54 | – | 0.597", "4.33 | 8.95 | – | 1.392", "5.59 | 11.54 | – | 2.586"]}, "host_crystal": {"primitive_cell_Å": ["2.8394 -2.8394 0.0000", "-2.8394 0.0000 -2.8393", "2.8394 2.8394 0.0000"], "supercell_matrix": [[-3, -6, -3], [-3, 0, 3], [-3, 0, -3]], "nearest_image_Å": 17, "means_over_directions_in_r²SCAN": {"optical_permittivity": 8.26, "static_permittivity": 10.3, "mean_longitudinal_optical_phonon_meV": 49}, "masses_of_one_band_and_valley_in_HSE06": {"electron": {"density_of_states": 0.35, "harmonic_mean": 0.31}, "hole": {"density_of_states": 0.94, "harmonic_mean": 0.25}}}, "notes_on_the_results": {"notes_with_values_in_HSE06_unless_they_name_another_method": ["In the search for starts Cu_Al(+1) had another spin within 0.1 eV, so its spin is undecided.", "In r²SCAN the level stops moving along the line before it reaches the conduction band. An excited state, which an extended curve may follow, or other motions could still take it there, so this doesn't show that electrons are captured slowly."]}, "run_times": ["HSE06 relaxation and search for lower electronic states in our DFT code, 3 runs (216 atoms): 52 to 88 s each on one H100.", "HSE06 in our DFT code: both charges' relaxations, the points of both curves, and the searches for lower electronic states (216 atoms): 531 s on one H100.", "HSE06 relaxation of the perfect supercell, and band edges in the primitive cell, in our DFT code (216 atoms): 20 s on one H100.", "HSE06 electron–phonon couplings with the band edges in our DFT code (216 atoms): 354 s on one H100.", "DD-r²SCAN in our DFT code: both charges' relaxations, the points of both curves, and the searches for lower electronic states (216 atoms): 980 s on one H100.", "DD-r²SCAN relaxation of the perfect supercell, and band edges in the primitive cell, in our DFT code (216 atoms): 31 s on one H100.", "HISS in our DFT code: both charges' relaxations, the points of both curves, and the searches for lower electronic states (216 atoms): 579 s on one H100.", "HISS relaxation of the perfect supercell, and band edges in the primitive cell, in our DFT code (216 atoms): 25 s on one H100.", "r²SCAN in our DFT code: both charges' relaxations, the points of both curves, and the searches for lower electronic states (216 atoms): 7,234 s on 32 vCPUs (Intel Xeon Platinum 8488C).", "r²SCAN relaxation of the perfect supercell, and band edges in the primitive cell, in our DFT code (216 atoms): 139 s on 32 vCPUs (AMD EPYC 9755)."]}